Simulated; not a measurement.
{"formula": "Bi7Ta3O18", "space_group": "P1", "property": "point defect", "of": {"defect": "W on Ta's site", "site": ["Ta", "1a", 0.828, 0.6462, 0.7936]}, "method": {"name": "r²SCAN supercell at one k-point, searched from several starting structures in PBEsol, relaxed in VASP, given its energies by single points in our DFT code, corrected for its size, and set against HSE06's band edges", "program": "VASP 6.6.1 for the supercells' structures, with our DFT code for their energies, our DFT code for the band edges and the permittivity, and pydefect 0.10.1 for the correction", "known_error": "Twenty donors' levels were 0.15 eV from measured ones on average, but the seven deeper than 0.1 eV were 0.4 off and the worst 1.4; formation energies were 0.5 eV off for Schottky and Frenkel pairs, nearly all in halides, and a like calculation of neutral oxygen vacancies was 0.8 eV off. All those tests but the oxygen vacancies' had VASP's energies for the supercells, and not our DFT code's. The cells weren't relaxed again in our DFT code, which would usually change the energies only slightly. A capture's relaxation and emission peak are more sensitive to that."}, "notes": ["The remaining notes are on the crystal's structure and ground state.", "With spin–orbit coupling a gap in r²SCAN is usually too narrow, so it needn't be nearer the real one than the gap without."], "caution": "Some of these results are doubtful; see the notes after them.", "structure": {"cell": {"a": 6.655, "b": 7.613, "c": 16.687, "alpha": 103.15, "beta": 94.23, "gamma": 90.06}, "sites": [["Bi", "1a", 0, 0, 0], ["Bi", "1a", 0.0025, 0.4811, 0.9764], ["Bi", "1a", 0.132, 0.0336, 0.5845], ["Bi", "1a", 0.1297, 0.5413, 0.6197], ["Bi", "1a", 0.2998, 0.9045, 0.7992], ["Bi", "1a", 0.3573, 0.3889, 0.7959], ["Bi", "1a", 0.4681, 0.7556, 0.016], ["Bi", "1a", 0.4751, 0.2534, 0.0173], ["Bi", "1a", 0.6162, 0.8046, 0.616], ["Bi", "1a", 0.6292, 0.2927, 0.5884], ["Bi", "1a", 0.669, 0.0984, 0.2009], ["Bi", "1a", 0.7206, 0.5939, 0.1897], ["Bi", "1a", 0.9013, 0.7033, 0.4116], ["Bi", "1a", 0.9587, 0.2159, 0.4048], ["Ta", "1a", 0.1915, 0.8427, 0.188], ["Ta", "1a", 0.1952, 0.341, 0.1902], ["Ta", "1a", 0.418, 0.4611, 0.4167], ["Ta", "1a", 0.4237, 0.9566, 0.4119], ["Ta", "1a", 0.828, 0.6462, 0.7936], ["Ta", "1a", 0.8334, 0.1417, 0.7908], ["O", "1a", 0.1228, 0.579, 0.7598], ["O", "1a", 0.1276, 0.1781, 0.7781], ["O", "1a", 0.1179, 0.505, 0.434], ["O", "1a", 0.1239, 0.9272, 0.4443], ["O", "1a", 0.1348, 0.5978, 0.2007], ["O", "1a", 0.1625, 0.3143, 0.0606], ["O", "1a", 0.1655, 0.739, 0.0616], ["O", "1a", 0.2421, 0.0777, 0.1605], ["O", "1a", 0.2882, 0.8222, 0.6656], ["O", "1a", 0.303, 0.9275, 0.2993], ["O", "1a", 0.3086, 0.9812, 0.9652], ["O", "1a", 0.3179, 0.3677, 0.2978], ["O", "1a", 0.316, 0.4717, 0.9347], ["O", "1a", 0.333, 0.3243, 0.6473], ["O", "1a", 0.3575, 0.2192, 0.4375], ["O", "1a", 0.4568, 0.9779, 0.5372], ["O", "1a", 0.4601, 0.563, 0.5369], ["O", "1a", 0.4711, 0.6983, 0.3952], ["O", "1a", 0.4912, 0.3664, 0.156], ["O", "1a", 0.4913, 0.7872, 0.1577], ["O", "1a", 0.5472, 0.1005, 0.8026], ["O", "1a", 0.553, 0.7032, 0.8035], ["O", "1a", 0.6449, 0.0378, 0.0725], ["O", "1a", 0.6947, 0.0068, 0.4012], ["O", "1a", 0.6992, 0.4034, 0.4058], ["O", "1a", 0.7378, 0.5294, 0.0644], ["O", "1a", 0.7766, 0.5397, 0.6687], ["O", "1a", 0.7744, 0.1382, 0.6723], ["O", "1a", 0.798, 0.41, 0.8208], ["O", "1a", 0.8812, 0.7813, 0.5385], ["O", "1a", 0.8872, 0.8817, 0.764], ["O", "1a", 0.9038, 0.1604, 0.912], ["O", "1a", 0.9113, 0.8939, 0.197], ["O", "1a", 0.9153, 0.2987, 0.2016], ["O", "1a", 0.9311, 0.7474, 0.9066], ["O", "1a", 0.9693, 0.2572, 0.533]], "relaxed_in": "r²SCAN", "starting_structure": "a measured one from the Crystallography Open Database"}, "values": {"host_band_gap_eV": 3.66, "stable_charges": [1, 0, -1], "transition_levels": [{"charges": "+1/0", "above_valence_band_eV": 2.81, "below_conduction_band_eV": 0.85, "kind": "electron localised at the defect"}, {"charges": "0/-1", "above_valence_band_eV": null, "below_conduction_band_eV": null}], "formation_energy_with_fermi_level_at_valence_band_top_eV": {"+1": -1.85, "0": 0.96, "-1": 4.26}, "formation_energy_with_fermi_level_in_mid_gap_eV": -0.02, "growth_for_these_energies": {"favours_the_defect": "most", "chemical_potentials_from_elements_at_0_K_eV": {"W": -3.63, "Ta": -5.96}, "in_equilibrium_with": ["elemental Bi", "solid Bi₂WO₆ from the Materials Project"]}, "unpaired_electrons": {"+1": 0, "0": 1, "-1": 0}, "capture_of_a_carrier": {"charge_before": 0, "captures": "hole", "zero_phonon_line_eV": 2.81, "relaxation_energy_eV": 0.77, "mean_phonon_energy_meV": 78, "huang_rhys_factor": 9.8, "classical_barrier_to_nonradiative_capture_eV": 1.36, "emission_peak_if_radiative_eV": 2.04, "emission_width_at_300_K_eV": 0.61}}, "ground_state": {"method": "r²SCAN", "program": "our DFT code", "energy_above_hull_meV_per_atom": 3, "magnetic_order": "none"}, "notes_on_the_results": {"notes": ["Charges from +1 to −1 were calculated, in a supercell of 112 atoms whose images lie 10.1 Å apart. There, at one mean-value k-point, away from Γ, VASP relaxed twelve defect structures with PBEsol, and then, with r²SCAN, the best at each charge that the defect held. A relaxation stops, often at its first step in the second functional, once it is predicted to gain under 4 meV more in the first or 8 meV in the second, and that gain is counted. One that runs out of steps may have up to 50 meV left. The size correction (after Kumagai and Oba) uses a static permittivity of 36 to 100 by axis. Of three sites it is on the one that is lowest at a charge of +1, by 0.15 and 0.31 eV in PBEsol. Its other charges were started only there, and on another site its levels may differ. Of the six sites that Ta has, only three were calculated.", "Aligned by the mean electrostatic potential, HSE06's valence-band top lies 0.47 eV below r²SCAN's, and its conduction-band bottom 0.21 eV above r²SCAN's, whose gap is 2.98 eV with the supercell's settings. These values leave out spin–orbit coupling, which narrows the ground state's gap by 0.33 eV. Unless it is said below, a deep level stays put while those edges move, so its depth changes by that edge's shift.", "The formation energies and levels are from single points in our DFT code with r²SCAN, at the same k-point, on the structures that VASP relaxed: the perfect cell's and the defect's at charges of +1, 0 and −1, and also as the trapped electron distorts it. The elements' energies are our DFT code's too, as the chemical potentials are. The structures, the spins, the orbitals that decide which states count and the relaxation that follows a capture are VASP's. So are r²SCAN's own gap and band edges above, and the energy by which the perfect crystal traps a carrier, which therefore compares only roughly with the energies here.", "At the level (+1/0) the electron is localised on a single W (one with 6 O neighbours). Its energy is taken from the orbital that it fills, in the distorted cell with that orbital empty, since r²SCAN would spread it out, and moves with the conduction-band bottom from r²SCAN to HSE06. The level (0/−1) isn't settled, since if the localised electron comes out too deep, it comes out too near the conduction band. The crossing (+1/−1) doesn't depend on that, and lies 3.05 eV above the valence-band top.", "At a charge of +1, it has 6 O at 1.83 to 2.04 Å, where Ta had 6 O at 1.89 to 2.11 Å. At a charge of −1, it has 6 O at 1.83 to 2.08 Å, where Ta had 6 O at 1.89 to 2.11 Å. At a charge of 0 the defect has the localised electron. 67% of its orbital is on one W. The W's 6 bonds to O, of 1.83 to 2.04 Å, change by between −0.02 and +0.10 Å.", "These energies put the crystal 3 meV per atom above its competing phases of other formulas, which is within the functional's error, so it is taken as level with them, which narrows the chemical potentials' range or fixes them.", "At a charge of 0 the defect can capture a hole from the valence-band top, which frees 2.81 eV. The atoms then move, by 2.3 amu^½ Å in mass-weighted distance, and give 0.77 eV to phonons, so the emission peaks at 2.04 eV. Of that relaxation, 0.24 eV is the correction for the cell's size, mostly for the ions' polarisation beyond it. The motion and its forces are only those within the cell. By the forces that set off that motion, the phonons' mean energy is 78 meV, and so the Huang–Rhys factor is 9.8. That makes the band 0.58 eV wide at half its height in the cold, and 0.61 eV at 300 K. The two states' parabolas cross 1.4 eV up, which is the classical barrier to capture without light. Any error in HSE06's gap passes into these energies. Stiff modes rule the phonons' mean energy, so the Huang–Rhys factor is a lower bound. The hole is taken from its band's edge, though by this method it first traps itself in this crystal, by 0.54 eV, which would lower the zero-phonon line by as much. In our tests in GaN, this method's emission peaks were 0.15 to 0.9 eV too low.", "Where W has a partly filled d or f shell, its levels are less sure, since r²SCAN misplaces such a shell. At a charge of −1 the extra electrons spread widely from each of the search's usual starting structures that settled in PBEsol, whose conduction band lies too low. So four distorted starting structures were relaxed again at a k-point where that band lies 0.19 eV higher. The lowest structure that kept those electrons localised was relaxed in r²SCAN at the usual k-point, and kept them there too.", "By this method an electron also traps itself in the perfect crystal, by 0.36 eV, so no more than the rest of its depth binds it to the defect.", "These numbers aren't settled, and are only for information. Counted from the valence-band top, the runs put the level (0/−1) at 3.29 eV.", "O₂ is taken as no richer than at 1000 K and 1 bar, and all else is at 0 K. With the Fermi level less than 1.85 eV above the valence-band top its energy is below zero, so it would form until it had pushed the Fermi level back.", "The charge 0 is stable by only 0.24 eV, which is within this method's error, so it may not be stable at all. Only the nearest neighbours are listed, so longer bonds may be left out. In such a compound of Bi and Ta, HSE06's gap may be too wide as well as too narrow, and the levels' depths err with it. The edges' error also passes into the formation energies of charged states, and of those with a shallow or localised carrier.", "The remaining notes are on the crystal's structure and ground state.", "The ground state's band edges weren't searched for again with spin–orbit coupling, so its gap with that may be too wide.", "Without spin–orbit coupling, a wide gap in r²SCAN of an oxide of Bi is typically within about 10% of the measured edge of absorption."]}, "run_times": {"this_property": ["Our DFT code, r²SCAN single point (56 atoms, 12 k-points): 28 s on 16 vCPUs (AMD EPYC).", "Our DFT code, r²SCAN single point, 5 runs (112 atoms, 1 k-point): from 47 s to 2.6 min (charged cell) on 4 vCPUs (Intel Xeon), summing to 8.1 min.", "Our DFT code, HSE06 single point with band energies (56 atoms, 9 k-points, bands at 3 k-points): 6.4 min on 32 vCPUs (AMD EPYC).", "Our DFT code, r²SCAN single point with band energies (56 atoms, 32 k-points, bands at 4 k-points): 45 s on 16 vCPUs (AMD EPYC).", "Our DFT code, r²SCAN single point with band energies (56 atoms, 32 k-points, bands at 12 k-points): 4.7 min on 4 vCPUs (Intel Xeon).", "Our DFT code, r²SCAN DFPT Γ-point phonons, permittivity and Born charges with their ground state (56 atoms, 12 k-points, further k-points of its own for the field's response): 12 min on 16 vCPUs (AMD EPYC).", "pydefect, finite-size charge corrections, 20 runs: 2 to 9 s each on 4 vCPUs, summing to 80 s.", "Its runs, timed or not, include those on the perfect crystal, and any on an element, but not those behind its hull of competing phases."]}}